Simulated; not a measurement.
{"material": "amorphous Nb₀.₉Zr₀.₁O₂.₄₅ on GaSb", "family": "amorphous insulators on silicon, germanium and other cubic channels", "design": {"channel": "GaSb", "host": "Nb", "guest": "Zr", "share": 0.1, "nitrogen": 0}, "what": "one periodic stack of amorphous Nb₀.₉Zr₀.₁O₂.₄₅ and GaSb(001), with two interfaces", "formula": "Ga48Nb38Zr4O115Sb40", "method": "A stack is periodic, with two abrupt interfaces on GaSb(001), and has no native oxide, interlayer, hydrogen or fixed charge. Both of the channel's faces end in Ga. The insulator has just enough extra anions to take the electrons of the faces' cut bonds. The insulator was melted and quenched between the faces by the learned potential PET-MAD, with every mass set to 25 u, under restraints that keep the channel whole, its back bonds free of anions, the anions apart and the film unpolarised. Then r²SCAN relaxed it for up to about eight steps at one k-point, with the channel's inner planes held, and lined up the two sides by the potentials at their atoms. The insulator's edges are medians over 6 cells of the glass alone, which PET-MAD quenched and r²SCAN relaxed. They are from PBE0 with 1/ε∞ of exact exchange, in one snapshot of PET-MAD's zero-point and 300 K vibrations. The channel's edges are HSE06's at r²SCAN's lattice, with the valence edge raised as spin–orbit coupling raises r²SCAN's. The code is our DFT code, but for the channel's lattice and spin–orbit shift and the glass's ε∞, which are VASP's.", "check_against_measurements": {"summary": "This method failed its check, against internal photoemission from one group on 12 channels and photoemission from seven groups on silicon. Between channels, a change in the insulator's conduction edge over the channel's valence edge was 0.68 eV off (root mean square), where 0.5 was allowed and predicting no change gives 0.70. A change of insulator was 0.69 eV off for electrons, against 0.64, and 0.87 for holes, against 0.92. Without silica, both were about twice as far off as predicting no change. Against internal photoemission, the conduction edges of insulators other than silica lay 0.5 eV too low on silicon, on average, and 0.5 eV too high on germanium. Barriers for holes were 0.7 eV too high on average, and Al₂O₃'s and HfO₂'s on silicon 0.9 to 2.3 eV too high. Nine of the alloy channels weren't compared, SiGe among them. The channel's gap, which the barrier for electrons subtracts, is unchecked, as are the density, the permittivity and the bonds.", "properties": {}}, "caveats": ["The potential feels no long-range field, and it sets where the ions near the interface end up, and so the interface's dipole. Melting eight pairs again in r²SCAN moved their mean barriers by up to 0.7 eV, and the standard errors leave that out.", "A stack has a gap if r²SCAN gives it over 0.3 eV at its one k-point. The others are averaged in, and the mean is unsound if they are the majority.", "By our own rule, a cell is partly crystallised if its cations' strongest Bragg peak is over half a perfect crystal's. Glassy ones have 0.15 to 0.4 of it, and some lie between.", "The hybrid's gaps of these glasses can miss those of real films by about 2 eV either way. Silica's is 9.9 eV against a measured 8.9 (Afanas'ev and Stesmans, 2000)."], "this_stack": {"electron_barrier_ev": 0.622, "hole_barrier_ev": 4.241, "r2scan_gap_at_one_k_point_ev": 0.74}, "mean_of_all_stacks": {"electron_barrier_ev": 0.747, "hole_barrier_ev": 4.116, "percent_with_a_gap": 80.0}, "partly_crystallised": false, "strongest_bragg_peak_of_the_cations": 0.209, "mean_atom_of_the_channel_faces": {"bonds_to_insulator_anions": 2.062, "bonds_to_insulator_cations": 0.0, "bonds_along_the_face": 0.0, "share_with_under_four_bonds": 0.0}, "largest_force_left_ev_angstrom": 0.098, "quench_ps": 13.8, "structure_from_learned_potential": {"lattice_angstrom": [[12.272, 0.0, 0.0], [0.0, 12.272, 0.0], [0.0, 0.0, 36.729]], "sites_fractional": [["Ga", 0.0037, 0.0045, 0.4237], ["Ga", 0.2629, 0.261, 0.4163], ["Ga", 0.0448, 0.5335, 0.416], ["Ga", 0.2261, 0.738, 0.4136], ["Ga", 0.5349, 0.0283, 0.4159], ["Ga", 0.7103, 0.2348, 0.4153], ["Ga", 0.5124, 0.5011, 0.4184], ["Ga", 0.7098, 0.7014, 0.4169], ["Sb", 0.1315, 0.3788, 0.3756], ["Sb", 0.3769, 0.1218, 0.3759], ["Sb", 0.1209, 0.8848, 0.3757], ["Sb", 0.3766, 0.625, 0.3781], ["Sb", 0.6138, 0.3714, 0.371], ["Sb", 0.8772, 0.1326, 0.3812], ["Sb", 0.6264, 0.8679, 0.3772], ["Sb", 0.8766, 0.6205, 0.3779], ["Ga", 0.9993, 0.2509, 0.336], ["Ga", 0.2506, 0.0009, 0.3342], ["Ga", 0.9964, 0.7514, 0.3356], ["Ga", 0.2545, 0.5026, 0.3343], ["Ga", 0.4928, 0.2443, 0.3322], ["Ga", 0.756, 0.0002, 0.3372], ["Ga", 0.4991, 0.75, 0.3348], ["Ga", 0.751, 0.4989, 0.3347], ["Sb", 0.125, 0.125, 0.2924], ["Sb", 0.375, 0.375, 0.2924], ["Sb", 0.125, 0.625, 0.2924], ["Sb", 0.375, 0.875, 0.2924], ["Sb", 0.625, 0.125, 0.2924], ["Sb", 0.875, 0.375, 0.2924], ["Sb", 0.625, 0.625, 0.2924], ["Sb", 0.875, 0.875, 0.2924], ["Ga", 0.0, 0.0, 0.2506], ["Ga", 0.25, 0.25, 0.2506], ["Ga", 0.0, 0.5, 0.2506], ["Ga", 0.25, 0.75, 0.2506], ["Ga", 0.5, 0.0, 0.2506], ["Ga", 0.75, 0.25, 0.2506], ["Ga", 0.5, 0.5, 0.2506], ["Ga", 0.75, 0.75, 0.2506], ["Sb", 0.125, 0.375, 0.2088], ["Sb", 0.375, 0.125, 0.2088], ["Sb", 0.125, 0.875, 0.2088], ["Sb", 0.375, 0.625, 0.2088], ["Sb", 0.625, 0.375, 0.2088], ["Sb", 0.875, 0.125, 0.2088], ["Sb", 0.625, 0.875, 0.2088], ["Sb", 0.875, 0.625, 0.2088], ["Ga", 0.0, 0.25, 0.1671], ["Ga", 0.25, 0.0, 0.1671], ["Ga", 0.0, 0.75, 0.1671], ["Ga", 0.25, 0.5, 0.1671], ["Ga", 0.5, 0.25, 0.1671], ["Ga", 0.75, 0.0, 0.1671], ["Ga", 0.5, 0.75, 0.1671], ["Ga", 0.75, 0.5, 0.1671], ["Sb", 0.125, 0.125, 0.1253], ["Sb", 0.375, 0.375, 0.1253], ["Sb", 0.125, 0.625, 0.1253], ["Sb", 0.375, 0.875, 0.1253], ["Sb", 0.625, 0.125, 0.1253], ["Sb", 0.875, 0.375, 0.1253], ["Sb", 0.625, 0.625, 0.1253], ["Sb", 0.875, 0.875, 0.1253], ["Ga", 0.9952, 0.0052, 0.0815], ["Ga", 0.2507, 0.2455, 0.0852], ["Ga", 0.9965, 0.5068, 0.083], ["Ga", 0.2446, 0.7494, 0.0799], ["Ga", 0.4962, 0.0038, 0.0823], ["Ga", 0.747, 0.2568, 0.0844], ["Ga", 0.4936, 0.5075, 0.0833], ["Ga", 0.7438, 0.7576, 0.0827], ["Sb", 0.1281, 0.3742, 0.0459], ["Sb", 0.3784, 0.1383, 0.0422], ["Sb", 0.1169, 0.8825, 0.0385], ["Sb", 0.3717, 0.6206, 0.0371], ["Sb", 0.6207, 0.3819, 0.0446], ["Sb", 0.8695, 0.1424, 0.0398], ["Sb", 0.6254, 0.8875, 0.0393], ["Sb", 0.8695, 0.6348, 0.0415], ["Ga", 0.0016, 0.2721, 0.9988], ["Ga", 0.2782, 0.989, 0.0038], ["Ga", 0.9721, 0.774, 0.9976], ["Ga", 0.2848, 0.4407, 0.0014], ["Ga", 0.5071, 0.2672, 0.9962], ["Ga", 0.6947, 0.0714, 0.0025], ["Ga", 0.4702, 0.7865, 0.001], ["Ga", 0.729, 0.5187, 0.0032], ["O", 0.9, 0.0755, 0.5694], ["O", 0.8374, 0.7423, 0.7226], ["O", 0.2547, 0.9758, 0.7926], ["Nb", 0.3905, 0.3304, 0.4967], ["O", 0.6397, 0.5768, 0.4332], ["O", 0.876, 0.6115, 0.9153], ["O", 0.7937, 0.5602, 0.4836], ["Nb", 0.9351, 0.5721, 0.4978], ["O", 0.5183, 0.8053, 0.6125], ["O", 0.9761, 0.3822, 0.9623], ["O", 0.9041, 0.8992, 0.4388], ["O", 0.2065, 0.6429, 0.6571], ["O", 0.1763, 0.9895, 0.8773], ["O", 0.9629, 0.8869, 0.6996], ["O", 0.3914, 0.8919, 0.9078], ["Nb", 0.5624, 0.6091, 0.9318], ["O", 0.9617, 0.9459, 0.9074], ["O", 0.9902, 0.1715, 0.7804], ["Nb", 0.2185, 0.8319, 0.778], ["O", 0.4304, 0.8168, 0.5192], ["Zr", 0.5069, 0.0256, 0.7123], ["Nb", 0.2744, 0.117, 0.7732], ["O", 0.5132, 0.7624, 0.9519], ["Nb", 0.1124, 0.3349, 0.9307], ["Nb", 0.3178, 0.5537, 0.6613], ["O", 0.5659, 0.9545, 0.8684], ["O", 0.8785, 0.8546, 0.9685], ["O", 0.3886, 0.3529, 0.9763], ["O", 0.7347, 0.0706, 0.815], ["O", 0.8836, 0.4174, 0.6296], ["O", 0.6067, 0.9239, 0.554], ["O", 0.9694, 0.7426, 0.8625], ["O", 0.7873, 0.0672, 0.9605], ["Nb", 0.4101, 0.5053, 0.5721], ["O", 0.4476, 0.6357, 0.668], ["O", 0.2893, 0.8099, 0.4533], ["O", 0.4651, 0.97, 0.4567], ["O", 0.8819, 0.2094, 0.8404], ["Nb", 0.2254, 0.3988, 0.7443], ["O", 0.8957, 0.3111, 0.5628], ["O", 0.6267, 0.5981, 0.9767], ["Nb", 0.7854, 0.0807, 0.7243], ["Zr", 0.7411, 0.0221, 0.5568], ["O", 0.6404, 0.0501, 0.739], ["O", 0.7965, 0.2172, 0.7504], ["O", 0.4656, 0.3334, 0.8917], ["O", 0.5424, 0.2018, 0.598], ["Nb", 0.8194, 0.9493, 0.9335], ["Nb", 0.5298, 0.7667, 0.6599], ["O", 0.3611, 0.3314, 0.4458], ["O", 0.2451, 0.0332, 0.9555], ["O", 0.039, 0.6777, 0.6983], ["Nb", 0.3628, 0.9004, 0.4837], ["O", 0.8629, 0.0052, 0.7611], ["Zr", 0.627, 0.2933, 0.5602], ["O", 0.6849, 0.4129, 0.5245], ["O", 0.6441, 0.7044, 0.543], ["O", 0.6221, 0.496, 0.9027], ["Nb", 0.5442, 0.8468, 0.9072], ["O", 0.5157, 0.1689, 0.8328], ["O", 0.0399, 0.5782, 0.6101], ["Nb", 0.8516, 0.8365, 0.4801], ["O", 0.5961, 0.3298, 0.9573], ["O", 0.7733, 0.0193, 0.8851], ["O", 0.0551, 0.5075, 0.9115], ["O", 0.9212, 0.38, 0.7894], ["Nb", 0.8186, 0.8206, 0.6811], ["O", 0.1199, 0.7015, 0.7684], ["O", 0.0372, 0.6845, 0.9632], ["Nb", 0.9545, 0.3444, 0.843], ["Nb", 0.6755, 0.4534, 0.4771], ["O", 0.5694, 0.1318, 0.9885], ["O", 0.9991, 0.3126, 0.8956], ["O", 0.4826, 0.8762, 0.6901], ["O", 0.3405, 0.7811, 0.7623], ["O", 0.5109, 0.2743, 0.5199], ["O", 0.264, 0.0059, 0.5014], ["O", 0.1212, 0.7827, 0.9039], ["O", 0.8963, 0.341, 0.6999], ["O", 0.5281, 0.1147, 0.6697], ["O", 0.7449, 0.1819, 0.6773], ["Nb", 0.0575, 0.8892, 0.8741], ["O", 0.9418, 0.1247, 0.7051], ["Nb", 0.1607, 0.1225, 0.4929], ["O", 0.7014, 0.1635, 0.5404], ["O", 0.289, 0.4585, 0.7], ["O", 0.083, 0.1717, 0.5347], ["O", 0.094, 0.5637, 0.8316], ["O", 0.6291, 0.1263, 0.4332], ["O", 0.0567, 0.0326, 0.4702], ["Nb", 0.98, 0.4455, 0.5912], ["O", 0.1125, 0.3494, 0.8345], ["O", 0.9267, 0.7159, 0.7827], ["O", 0.5351, 0.4345, 0.5796], ["Nb", 0.8847, 0.4475, 0.923], ["O", 0.5208, 0.446, 0.4678], ["O", 0.1043, 0.2219, 0.9635], ["O", 0.2881, 0.229, 0.508], ["O", 0.2781, 0.5124, 0.8784], ["O", 0.8837, 0.4576, 0.8628], ["O", 0.3727, 0.1242, 0.8931], ["O", 0.5708, 0.7132, 0.8878], ["O", 0.3956, 0.0792, 0.7456], ["O", 0.7005, 0.034, 0.612], ["O", 0.3497, 0.3643, 0.8301], ["Nb", 0.8552, 0.2786, 0.655], ["O", 0.0055, 0.491, 0.4637], ["O", 0.9549, 0.5163, 0.5438], ["O", 0.7278, 0.276, 0.6175], ["Nb", 0.0478, 0.7006, 0.6426], ["Nb", 0.9358, 0.2885, 0.7499], ["Nb", 0.5403, 0.7877, 0.5573], ["Nb", 0.9818, 0.1984, 0.5748], ["O", 0.7833, 0.3368, 0.9085], ["O", 0.3578, 0.8729, 0.9916], ["Nb", 0.9974, 0.7641, 0.7361], ["O", 0.6337, 0.1934, 0.8904], ["O", 0.7643, 0.9625, 0.6867], ["O", 0.9536, 0.7253, 0.4958], ["O", 0.9727, 0.9761, 0.8324], ["O", 0.3271, 0.4815, 0.6167], ["Zr", 0.3483, 0.4177, 0.9208], ["O", 0.7359, 0.3404, 0.4521], ["Nb", 0.0352, 0.6927, 0.8179], ["O", 0.1089, 0.8084, 0.6219], ["O", 0.3504, 0.4532, 0.5276], ["O", 0.2862, 0.1675, 0.8219], ["O", 0.1571, 0.1057, 0.7413], ["Nb", 0.6363, 0.1514, 0.6337], ["O", 0.1282, 0.6444, 0.4309], ["O", 0.1331, 0.0288, 0.6691], ["O", 0.1689, 0.1988, 0.4495], ["O", 0.0844, 0.3441, 0.5913], ["O", 0.2987, 0.2775, 0.7558], ["Nb", 0.893, 0.0793, 0.8083], ["O", 0.0864, 0.352, 0.7372], ["O", 0.794, 0.4745, 0.9612], ["Nb", 0.2938, 0.0073, 0.9099], ["O", 0.2117, 0.4427, 0.9553], ["Nb", 0.2252, 0.452, 0.8359], ["O", 0.2399, 0.4927, 0.7835], ["Nb", 0.6297, 0.3372, 0.9107], ["Nb", 0.6583, 0.0742, 0.8593], ["O", 0.8966, 0.7554, 0.6424], ["O", 0.1118, 0.8874, 0.7415], ["Nb", 0.3981, 0.2279, 0.853], ["O", 0.731, 0.7709, 0.4617], ["Nb", 0.0607, 0.0226, 0.7085], ["O", 0.8132, 0.9335, 0.5154], ["O", 0.6786, 0.8836, 0.9293], ["O", 0.9587, 0.2007, 0.6294], ["O", 0.1419, 0.8087, 0.8272], ["Nb", 0.0213, 0.6546, 0.9148], ["O", 0.4354, 0.6489, 0.569], ["O", 0.2356, 0.3052, 0.9007], ["O", 0.4254, 0.5574, 0.9361], ["O", 0.6758, 0.7501, 0.668]]}, "structure_after_r2scan": {"lattice_angstrom": [[12.272, 0.0, 0.0], [0.0, 12.272, 0.0], [0.0, 0.0, 36.729]], "sites_fractional": [["Ga", 0.0, 0.9982, 0.4208], ["Ga", 0.2571, 0.2576, 0.4108], ["Ga", 0.0446, 0.5324, 0.4167], ["Ga", 0.2274, 0.7326, 0.4142], ["Ga", 0.5381, 0.029, 0.4149], ["Ga", 0.7117, 0.233, 0.413], ["Ga", 0.5125, 0.5009, 0.4168], ["Ga", 0.7118, 0.702, 0.4176], ["Sb", 0.1263, 0.3807, 0.374], ["Sb", 0.3803, 0.1208, 0.375], ["Sb", 0.1244, 0.881, 0.376], ["Sb", 0.3777, 0.6249, 0.3779], ["Sb", 0.6148, 0.3718, 0.3701], ["Sb", 0.8776, 0.1312, 0.3804], ["Sb", 0.6281, 0.8668, 0.3776], ["Sb", 0.8774, 0.6209, 0.3792], ["Ga", 0.9982, 0.2501, 0.3347], ["Ga", 0.251, 0.0001, 0.3337], ["Ga", 0.9965, 0.7512, 0.3354], ["Ga", 0.2549, 0.5026, 0.3337], ["Ga", 0.4932, 0.245, 0.3312], ["Ga", 0.7558, 0.9991, 0.3365], ["Ga", 0.5001, 0.7511, 0.3344], ["Ga", 0.7529, 0.5003, 0.3345], ["Sb", 0.125, 0.125, 0.2924], ["Sb", 0.375, 0.375, 0.2924], ["Sb", 0.125, 0.625, 0.2924], ["Sb", 0.375, 0.875, 0.2924], ["Sb", 0.625, 0.125, 0.2924], ["Sb", 0.875, 0.375, 0.2924], ["Sb", 0.625, 0.625, 0.2924], ["Sb", 0.875, 0.875, 0.2924], ["Ga", 0.0, 0.0, 0.2506], ["Ga", 0.25, 0.25, 0.2506], ["Ga", 0.0, 0.5, 0.2506], ["Ga", 0.25, 0.75, 0.2506], ["Ga", 0.5, 0.0, 0.2506], ["Ga", 0.75, 0.25, 0.2506], ["Ga", 0.5, 0.5, 0.2506], ["Ga", 0.75, 0.75, 0.2506], ["Sb", 0.125, 0.375, 0.2088], ["Sb", 0.375, 0.125, 0.2088], ["Sb", 0.125, 0.875, 0.2088], ["Sb", 0.375, 0.625, 0.2088], ["Sb", 0.625, 0.375, 0.2088], ["Sb", 0.875, 0.125, 0.2088], ["Sb", 0.625, 0.875, 0.2088], ["Sb", 0.875, 0.625, 0.2088], ["Ga", 0.0, 0.25, 0.1671], ["Ga", 0.25, 0.0, 0.1671], ["Ga", 0.0, 0.75, 0.1671], ["Ga", 0.25, 0.5, 0.1671], ["Ga", 0.5, 0.25, 0.1671], ["Ga", 0.75, 0.0, 0.1671], ["Ga", 0.5, 0.75, 0.1671], ["Ga", 0.75, 0.5, 0.1671], ["Sb", 0.125, 0.125, 0.1253], ["Sb", 0.375, 0.375, 0.1253], ["Sb", 0.125, 0.625, 0.1253], ["Sb", 0.375, 0.875, 0.1253], ["Sb", 0.625, 0.125, 0.1253], ["Sb", 0.875, 0.375, 0.1253], ["Sb", 0.625, 0.625, 0.1253], ["Sb", 0.875, 0.875, 0.1253], ["Ga", 0.0016, 0.9984, 0.0819], ["Ga", 0.2531, 0.2427, 0.0853], ["Ga", 0.9987, 0.5042, 0.0842], ["Ga", 0.249, 0.7448, 0.0801], ["Ga", 0.4996, 0.9995, 0.0824], ["Ga", 0.7523, 0.2513, 0.0852], ["Ga", 0.4982, 0.5031, 0.0833], ["Ga", 0.7477, 0.7536, 0.0835], ["Sb", 0.1321, 0.3748, 0.0465], ["Sb", 0.3772, 0.129, 0.0417], ["Sb", 0.1233, 0.8743, 0.0374], ["Sb", 0.3767, 0.6145, 0.0361], ["Sb", 0.6235, 0.3714, 0.0452], ["Sb", 0.8739, 0.1327, 0.0413], ["Sb", 0.6287, 0.8786, 0.0397], ["Sb", 0.8708, 0.6268, 0.0422], ["Ga", 0.0072, 0.2607, 0.0035], ["Ga", 0.2841, 0.977, 0.0021], ["Ga", 0.9855, 0.7523, 0.9989], ["Ga", 0.2923, 0.4337, 0.0022], ["Ga", 0.5153, 0.2477, 0.9989], ["Ga", 0.707, 0.053, 0.0039], ["Ga", 0.478, 0.7763, 0.0006], ["Ga", 0.7326, 0.5071, 0.005], ["O", 0.9029, 0.0716, 0.5692], ["O", 0.8634, 0.7124, 0.7203], ["O", 0.2914, 0.939, 0.7907], ["Nb", 0.3708, 0.3388, 0.4905], ["O", 0.6396, 0.5768, 0.434], ["O", 0.8904, 0.5926, 0.9146], ["O", 0.7956, 0.5516, 0.4868], ["Nb", 0.9386, 0.5654, 0.4992], ["O", 0.5396, 0.7766, 0.6111], ["O", 0.9794, 0.3575, 0.9633], ["O", 0.9028, 0.89, 0.436], ["O", 0.2393, 0.6272, 0.6631], ["O", 0.1894, 0.962, 0.8769], ["O", 0.9967, 0.851, 0.6971], ["O", 0.405, 0.8719, 0.9067], ["Nb", 0.5641, 0.5878, 0.9321], ["O", 0.9748, 0.911, 0.907], ["O", 0.0266, 0.1377, 0.7823], ["Nb", 0.2445, 0.7958, 0.7796], ["O", 0.4361, 0.8256, 0.52], ["Zr", 0.5415, 0.0087, 0.709], ["Nb", 0.3084, 0.082, 0.7721], ["O", 0.5246, 0.7442, 0.9515], ["Nb", 0.1247, 0.3112, 0.9349], ["Nb", 0.3457, 0.5316, 0.6616], ["O", 0.5876, 0.9361, 0.8691], ["O", 0.8914, 0.8312, 0.9695], ["O", 0.3968, 0.3398, 0.9787], ["O", 0.7592, 0.0316, 0.8136], ["O", 0.9358, 0.4023, 0.6344], ["O", 0.6253, 0.9074, 0.5576], ["O", 0.9887, 0.7109, 0.8612], ["O", 0.7979, 0.0402, 0.9616], ["Nb", 0.4011, 0.504, 0.5673], ["O", 0.4774, 0.6112, 0.6674], ["O", 0.2945, 0.8036, 0.4539], ["O", 0.4675, 0.9678, 0.4555], ["O", 0.8986, 0.1752, 0.8389], ["Nb", 0.2608, 0.3641, 0.7426], ["O", 0.9087, 0.3059, 0.5659], ["O", 0.6233, 0.5729, 0.9774], ["Nb", 0.8207, 0.0539, 0.7212], ["Zr", 0.748, 0.019, 0.5554], ["O", 0.6749, 0.0243, 0.7358], ["O", 0.8368, 0.1752, 0.7545], ["O", 0.4775, 0.3071, 0.8906], ["O", 0.5706, 0.2236, 0.6003], ["Nb", 0.8322, 0.9233, 0.9346], ["Nb", 0.5586, 0.7424, 0.658], ["O", 0.3438, 0.3441, 0.4408], ["O", 0.257, 0.0216, 0.9529], ["O", 0.0624, 0.6402, 0.6985], ["Nb", 0.3658, 0.8998, 0.4824], ["O", 0.8994, 0.9687, 0.7582], ["Zr", 0.5991, 0.2804, 0.548], ["O", 0.6776, 0.3974, 0.5208], ["O", 0.6399, 0.6889, 0.5365], ["O", 0.6308, 0.4739, 0.9041], ["Nb", 0.5571, 0.8237, 0.9062], ["O", 0.5411, 0.1473, 0.8285], ["O", 0.0856, 0.5587, 0.6084], ["Nb", 0.8552, 0.8328, 0.4788], ["O", 0.5967, 0.3054, 0.9561], ["O", 0.7917, 0.9998, 0.8865], ["O", 0.062, 0.4773, 0.9139], ["O", 0.9536, 0.3494, 0.7918], ["Nb", 0.8487, 0.7883, 0.6785], ["O", 0.1419, 0.6684, 0.7682], ["O", 0.0494, 0.6613, 0.9637], ["Nb", 0.9753, 0.3041, 0.8482], ["Nb", 0.6747, 0.4531, 0.4741], ["O", 0.5829, 0.1157, 0.9902], ["O", 0.0205, 0.2704, 0.8971], ["O", 0.5182, 0.859, 0.6866], ["O", 0.3641, 0.7323, 0.7679], ["O", 0.4837, 0.2569, 0.5121], ["O", 0.2647, 0.0083, 0.4978], ["O", 0.1375, 0.7535, 0.9033], ["O", 0.9255, 0.3141, 0.7054], ["O", 0.5577, 0.1184, 0.6712], ["O", 0.7851, 0.1522, 0.6794], ["Nb", 0.0722, 0.8598, 0.8737], ["O", 0.9782, 0.0911, 0.7034], ["Nb", 0.1557, 0.1153, 0.4881], ["O", 0.6916, 0.1529, 0.5367], ["O", 0.3205, 0.4287, 0.6984], ["O", 0.082, 0.1602, 0.5319], ["O", 0.115, 0.5309, 0.8294], ["O", 0.6286, 0.1292, 0.4332], ["O", 0.0474, 0.0271, 0.4683], ["Nb", 0.0075, 0.4321, 0.5907], ["O", 0.1344, 0.3149, 0.8369], ["O", 0.9488, 0.6895, 0.7814], ["O", 0.5232, 0.4274, 0.5712], ["Nb", 0.8919, 0.4283, 0.9257], ["O", 0.5175, 0.4418, 0.4659], ["O", 0.1156, 0.2072, 0.9705], ["O", 0.2643, 0.2447, 0.5022], ["O", 0.2877, 0.4715, 0.8787], ["O", 0.9002, 0.4198, 0.8648], ["O", 0.392, 0.0996, 0.8898], ["O", 0.5748, 0.6895, 0.8867], ["O", 0.4324, 0.046, 0.7449], ["O", 0.7162, 0.0473, 0.6113], ["O", 0.3691, 0.3337, 0.8285], ["Nb", 0.8926, 0.2624, 0.6587], ["O", 0.0063, 0.4856, 0.4646], ["O", 0.967, 0.5122, 0.5457], ["O", 0.7585, 0.2882, 0.6325], ["Nb", 0.0831, 0.6751, 0.6426], ["Nb", 0.9737, 0.2587, 0.754], ["Nb", 0.5466, 0.777, 0.5548], ["Nb", 0.9936, 0.1886, 0.5739], ["O", 0.7945, 0.314, 0.9133], ["O", 0.3761, 0.8723, 0.9883], ["Nb", 0.0251, 0.7315, 0.735], ["O", 0.6534, 0.1765, 0.8864], ["O", 0.7996, 0.9304, 0.6849], ["O", 0.9526, 0.7189, 0.4957], ["O", 0.9903, 0.9415, 0.8312], ["O", 0.3351, 0.4736, 0.615], ["Zr", 0.3617, 0.3838, 0.9238], ["O", 0.7377, 0.3445, 0.4488], ["Nb", 0.055, 0.6613, 0.817], ["O", 0.1432, 0.7855, 0.6231], ["O", 0.3358, 0.4601, 0.523], ["O", 0.3107, 0.1347, 0.8201], ["O", 0.1906, 0.0691, 0.7408], ["Nb", 0.6613, 0.1642, 0.6351], ["O", 0.1326, 0.6379, 0.4331], ["O", 0.1691, 0.9929, 0.6692], ["O", 0.1716, 0.179, 0.4429], ["O", 0.1072, 0.3272, 0.5868], ["O", 0.3351, 0.2431, 0.7544], ["Nb", 0.9154, 0.0444, 0.8048], ["O", 0.1216, 0.3135, 0.7379], ["O", 0.8044, 0.467, 0.9631], ["Nb", 0.3081, 0.9879, 0.9084], ["O", 0.2209, 0.425, 0.956], ["Nb", 0.2416, 0.4198, 0.8348], ["O", 0.2659, 0.4578, 0.7813], ["Nb", 0.64, 0.3158, 0.9106], ["Nb", 0.6832, 0.0515, 0.8581], ["O", 0.9306, 0.7218, 0.6409], ["O", 0.1412, 0.8523, 0.7413], ["Nb", 0.4244, 0.2013, 0.8504], ["O", 0.7313, 0.7673, 0.4634], ["Nb", 0.0935, 0.9866, 0.7079], ["O", 0.8211, 0.9324, 0.5141], ["O", 0.6958, 0.8535, 0.9275], ["O", 0.9873, 0.1837, 0.6289], ["O", 0.1624, 0.7766, 0.8272], ["Nb", 0.0366, 0.6279, 0.9156], ["O", 0.4336, 0.6463, 0.5666], ["O", 0.2493, 0.2692, 0.9084], ["O", 0.4275, 0.5352, 0.9351], ["O", 0.7051, 0.7239, 0.6641]]}, "definitions": "The barrier for holes is the channel's valence edge less the insulator's, and that for electrons is the insulator's conduction edge less the channel's. By our own rule, the glass's valence edge passes over one filled level for every 20 anions, which in oxides usually puts it 0.2 to 0.7 eV under the highest, and with nitrogen can put it further. Its conduction edge passes over up to as many empty levels that are spread over fewer than ten atoms.", "run_times": ["r²SCAN and HSE06 on the channel's crystal in our DFT code (8 atoms): 64 s on 16 vCPUs (AMD EPYC).", "melt, quench and vibrations of the glass with PET-MAD, 6 runs (100 atoms): 1,898 to 2,114 s each on 4 vCPUs (AMD EPYC).", "r²SCAN relaxation of the glass in our DFT code, 6 runs (100 atoms): 199 to 458 s each on 16 vCPUs (AMD EPYC).", "levels of the glass in our DFT code, once with HSE06 and twice with dielectric-dependent PBE0, 6 runs (100 atoms): 321 to 491 s each on 16 vCPUs (AMD EPYC, Intel Xeon).", "melt and quench of the insulator on the channel with PET-MAD, 10 runs (245 atoms): 671 to 1,405 s each on 16 vCPUs (AMD EPYC, Intel Xeon).", "r²SCAN relaxation of the stack in our DFT code, 10 runs (245 atoms): 485 to 828 s each on 16 vCPUs (AMD EPYC, Intel Xeon)."]}